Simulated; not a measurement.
{"formula": "Na2In2GeSe6", "space_group": "Cc", "property": "the gap and the moments in a hybrid functional", "method": {"name": "a hybrid functional, starting from the crystal as relaxed in r²SCAN+rVV10", "program": "dft", "settings": {"hybrid": "B3LYP"}, "run_in": "B3LYP", "as_run": ["The DFT code calculated the crystal as relaxed in r²SCAN+rVV10, with no atom moved, in B3LYP, which has 20% exact exchange at every range, with parameters fitted to molecules."], "in_general": "Bands and any moments are made self-consistent in the hybrid from the ground state's magnetic order, with atoms held and without spin–orbit coupling. The less a crystal screens, the more exact exchange it needs. In our tests against 125 nonmagnetic solids' measured gaps, HSE06 was mostly nearer where PBE0 gave under 5 eV, which averaged 0.5 too wide. PBE0 was nearer above. Beyond 6.5 eV both fell short. The DFT code gives the levels and the moments, and our own scripts find the band edges among them."}, "notes": ["The DFT code calculated the crystal as relaxed in r²SCAN+rVV10, with no atom moved, in B3LYP, which has 20% exact exchange at every range, with parameters fitted to molecules."], "values": {"band_gap_by_B3LYP_in_eV": 2.71}, "structure": {"cell": {"a": 12.725, "b": 8.096, "c": 12.822, "beta": 108.9}, "sites": [["Na", "4a", 0, 0.0763, 0], ["Na", "4a", 0.2184, 0.3052, 0.67], ["In", "4a", 0.0364, 0.4209, 0.3135], ["In", "4a", 0.3513, 0.0644, 0.0087], ["Ge", "4a", 0.2903, 0.226, 0.2551], ["Se", "4a", 0.0185, 0.2758, 0.4854], ["Se", "4a", 0.2103, 0.0038, 0.8112], ["Se", "4a", 0.213, 0.2578, 0.0636], ["Se", "4a", 0.25, 0.4603, 0.3461], ["Se", "4a", 0.4143, 0.2005, 0.6268], ["Se", "4a", 0.4847, 0.235, 0.2999]], "relaxed_in": "r²SCAN+rVV10", "starting_structure": "a measured one from the Crystallography Open Database"}, "notes_on_the_results": {"notes": ["Band gap (B3LYP): 2.71 eV, direct, at Γ. The valence bands are as high at a point near k = (0, 0.17, 0), to within 0.01 eV. r²SCAN+rVV10's own gap is 1.82 eV, and its least direct gap is 1.83 eV. Here k is in the reciprocal axes of the conventional cell."]}, "run_times": {"this_calculation": ["B3LYP single point with band energies (22 atoms, 18 k-points, bands at 5 k-points): 55 s on 32 vCPUs (AMD EPYC)."]}}